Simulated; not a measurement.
{"formula": "Sr2Pd3CuSi2", "space_group": "P3m1", "property": "plasma frequency and Fermi velocity", "method": {"name": "r²SCAN", "program": "The DFT code and BoltzTraP2 26.3.1", "known_error": "In our tests on 28 metals, its plasma frequencies missed the measured ones by 13% in the median and were mostly too high, most of all in the magnets Fe and FeSn, at 1.7 and 2.6 times the measured."}, "notes": ["BoltzTraP2 interpolated the bands from 362 irreducible k-points. The sums over the Fermi surface are at 300 K, without spin–orbit coupling. The plasma frequency is Drude's, unscreened. All electrons are taken to have one mean free path λ, which isn't calculated. Correlations that make electrons heavier are left out."], "structure": {"cell": {"a": 4.252, "c": 10.639}, "sites": [["Sr", "1a", 0, 0, 0], ["Sr", "1b", "1/3", "2/3", 0.4977], ["Pd", "1a", 0, 0, 0.2971], ["Pd", "1a", 0, 0, 0.7123], ["Pd", "1b", "1/3", "2/3", 0.1964], ["Cu", "1b", "1/3", "2/3", 0.7846], ["Si", "1c", "2/3", "1/3", 0.2466], ["Si", "1c", "2/3", "1/3", 0.7435]], "relaxed_in": "r²SCAN", "starting_structure": "a calculated one from the Open Quantum Materials Database"}, "values": {"plasma_frequency_eV": 5.81, "rms_fermi_velocity_1e5_m_per_s": 7.94, "resistivity_times_mean_free_path_1e-16_ohm_m2": 12.7, "lowest_plasma_frequency_eV": 1.38, "highest_plasma_frequency_eV": 7.05, "resistivity_times_mean_free_path_along_best_axis_1e-16_ohm_m2": 8.72, "resistivity_times_mean_free_path_along_worst_axis_1e-16_ohm_m2": 137}, "ground_state": {"method": "r²SCAN", "program": "dft", "energy_above_hull_meV_per_atom": 61, "magnetic_order": "none"}, "notes_on_the_results": {"notes": ["The plasma frequency is 7.05 eV in the ab plane and 1.38 along c, with a root mean square of 5.81. On their own k-mesh, these sums have 0.43 states per eV and atom at the Fermi level.", "The resistivity times λ is 8.72 × 10⁻¹⁶ Ω m² in the ab plane and 137 along c, with a harmonic mean of 12.7."]}, "run_times": {"this_property": ["r²SCAN single point with band energies (8 atoms, 243 k-points, bands at 68 k-points): 27 s on 4 vCPUs (AMD EPYC).", "r²SCAN single point with band energies, 4 runs (8 atoms, 243 k-points): from 10 s (bands at 362 k-points) to 16 s (bands at 320 k-points) on 16 vCPUs (AMD EPYC), summing to 54 s.", "BoltzTraP2, band interpolation and Boltzmann transport, 3 runs (8 atoms, 5 bands): from 6 s (362 irreducible k-points) to 8 s (168 irreducible k-points) on 4 vCPUs (AMD EPYC), summing to 21 s.", "Together these used 18 vCPU-minutes."]}}